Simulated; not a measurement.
{"material": "LuIr3B2", "structure_type": "space group P6/mmm", "space_group": "P6/mmm (191)", "method": "Plane-wave PAW DFT, on a perfect, fully ordered crystal. r²SCAN, PBEsol and RPBE each relaxed it at 0 K within its space group, and searched its primitive cell for a lower electronic or magnetic state. Each keeps its own lattice. The main method is r²SCAN, whose lattice and moments any further method takes, with no such search. Spin–orbit coupling is left out unless it's named. The linearised Boltzmann equation was solved with harmonic phonons and their couplings from density-functional perturbation theory. It leaves out thermal expansion, anharmonicity, defects, and scattering by other electrons or by spins. A mean resistivity is that of the mean conductivity. A mean free path is the Fermi surface's ρλ over the resistivity, unless it's weighted by the current.", "lab_check": "This method missed its lab check. At room temperature the main method differed from the measured phonon-limited resistivities of 10 compounds by a factor of 1.6 on average (7 too low). Studies of one compound can differ by 70%. It differed from 16 less certain values, most of which include defects' resistance, by a factor of 1.9 on average (15 too low).", "conventional_cell_by_method": {"r²SCAN": {"a_A": 5.4147, "c_A": 3.1112}, "PBEsol": {"a_A": 5.3805, "c_A": 3.1146}, "RPBE": {"a_A": 5.4612, "c_A": 3.1571}}, "primitive_cell_in_r²SCAN": {"vectors_A": [[5.4147, 0.0, 0.0], [-2.7074, 4.6893, 0.0], [0.0, 0.0, 3.1112]], "fractional_sites": [["Lu", 0.0, 0.0, 0.0], ["Ir", 0.5, 0.0, 0.5], ["Ir", 0.0, 0.5, 0.5], ["Ir", 0.5, 0.5, 0.5], ["B", 0.3333, 0.6667, 0.0], ["B", 0.6667, 0.3333, 0.0]]}, "doubts": ["Some of these results are doubtful; see the notes after them."], "by_method": {"RPBE": {"resistivity_uohm_cm": {"295 K": {"along a": 115.0, "along c": 28.7, "mean": 57.4}, "373 K": {"along a": 148.0, "along c": 36.0, "mean": 72.6}, "673 K": {"along a": 273.0, "along c": 61.6, "mean": 127.0}}, "at_295_K": {"mean_free_path_nm": {"along a": 2.44, "along c": 2.75}, "current_weighted_mean_free_path_nm": {"along a": 3.31, "along c": 3.58}}, "on_the_0_K_Fermi_surface": {"electron_phonon_coupling": 1.15, "transport_coupling": {"along a": 1.24, "along c": 1.3}, "log_mean_phonon_meV": 7.85, "squared_plasma_energy_eV2": {"along a": 8.8, "along c": 39.1}}}}, "no_result_at_295_K": {"r²SCAN": "Its harmonic phonons have imaginary modes, of up to 2.5i meV, beside which the resistivity has no converged value. With any such modes left out, the bulk's mean came to 64.4 µΩ cm at 295 K, which may be far off.", "PBEsol": "Its harmonic phonons have imaginary modes, of up to 2.6i meV, beside which the resistivity has no converged value. With any such modes left out, the bulk's mean came to 52.2 µΩ cm at 295 K, which may be far off.", "r²SCAN with spin–orbit coupling": "Its harmonic phonons have imaginary modes, of up to 2.4i meV, beside which the resistivity has no converged value. With any such modes left out, the bulk's mean came to 82.9 µΩ cm at 295 K, which may be far off."}, "no_result_at_373_K": {"r²SCAN": "Its harmonic phonons have imaginary modes, of up to 2.5i meV, beside which the resistivity has no converged value. With any such modes left out, the bulk's mean came to 82 µΩ cm at 373 K, which may be far off.", "PBEsol": "Its harmonic phonons have imaginary modes, of up to 2.6i meV, beside which the resistivity has no converged value. With any such modes left out, the bulk's mean came to 66.2 µΩ cm at 373 K, which may be far off.", "r²SCAN with spin–orbit coupling": "Its harmonic phonons have imaginary modes, of up to 2.4i meV, beside which the resistivity has no converged value. With any such modes left out, the bulk's mean came to 106 µΩ cm at 373 K, which may be far off."}, "no_result_at_673_K": {"r²SCAN": "Its harmonic phonons have imaginary modes, of up to 2.5i meV, beside which the resistivity has no converged value. With any such modes left out, the bulk's mean came to 144 µΩ cm at 673 K, which may be far off.", "PBEsol": "Its harmonic phonons have imaginary modes, of up to 2.6i meV, beside which the resistivity has no converged value. With any such modes left out, the bulk's mean came to 118 µΩ cm at 673 K, which may be far off.", "r²SCAN with spin–orbit coupling": "Its harmonic phonons have imaginary modes, of up to 2.3i meV, beside which the resistivity has no converged value. With any such modes left out, the bulk's mean came to 190 µΩ cm at 673 K, which may be far off."}, "mean_resistivity_at_295_K": {"over_copper's_in_the_same_functional": {"RPBE": 30.8}}, "notes_on_the_results": {"doubts": ["In r²SCAN, PBEsol and RPBE the program warned that its phonons hadn't converged with their meshes.", "Its lattice has imaginary harmonic phonons at 295 K in r²SCAN, PBEsol and r²SCAN with spin–orbit coupling, of up to 2.6i meV. Whether the real crystal keeps this structure wasn't calculated.", "By 673 K its mean free path is as short as 1.1 nm, or a few atomic spacings, where the Boltzmann equation is unreliable."]}, "run_times": ["r²SCAN relaxation of the crystal, with a search for lower electronic states, in the DFT code (6 atoms): 55 s on 32 vCPUs (AMD EPYC).", "PBEsol relaxation of the crystal, with a search for lower electronic states, in the DFT code (6 atoms): 59 s on 32 vCPUs (Intel Xeon).", "RPBE relaxation of the crystal, with a search for lower electronic states, in the DFT code (6 atoms): 40 s on 32 vCPUs (AMD EPYC 9755).", "r²SCAN phonons and phonon-limited resistivity, in the DFT code, 3 runs (6 atoms): 2,645 to 4,796 s each on 32 vCPUs (AMD EPYC, Intel Xeon).", "PBEsol phonons and phonon-limited resistivity, in the DFT code, 2 runs (6 atoms): 758 to 1,021 s each on 32 vCPUs (Intel Xeon).", "RPBE phonons and phonon-limited resistivity, in the DFT code, 2 runs (6 atoms): 1,007 to 1,477 s each on 32 vCPUs (Intel Xeon).", "r²SCAN with spin–orbit coupling phonons and phonon-limited resistivity, in the DFT code, 2 runs (6 atoms): 4,079 to 7,717 s each on 32 vCPUs (AMD EPYC, AMD EPYC 9755)."]}